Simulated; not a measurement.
{"formula": "PbVO3Cl", "space_group": "Pnma", "property": "a calculation that gave no result", "of": "the paramagnet's gap, local moments and mass enhancement, from its d electrons' repulsion", "method": {"name": "DFT+DMFT, starting from the crystal as relaxed in r²SCAN+rVV10", "program": "Quantum ESPRESSO 7.5", "settings": {"double_counting": "following", "kelvin": 600, "anion_u": true}, "in_general": "Dynamical mean-field theory solves open d shells' density–density repulsion by quantum Monte Carlo, without magnetic order, spin–orbit coupling or correlations between atoms. It starts from DFT, with a fixed U lowering anions' p levels. U is from linear response (±0.5 eV), and J 70% of the atom's. Gaps are mostly within 1 eV of measurement (Fe₂O₃'s is nearly doubled), γ within about threefold. Some Mott insulators stay metallic. Its bands are r²SCAN's, or PBEsol's if that loop fails, lets a d count run away or loses a high spin. In our tests its gaps on r²SCAN's and PBEsol's bands differed by up to about 0.8 eV, either way. On r²SCAN's its γ was lower in 9 of 10 metals, typically by 15%, and so further below measurement in 8. On r²SCAN's bands over a third of the high-spin oxides of Mn, Fe and Co didn't settle, and so got no values. On PBEsol's, the fluoride MnF₂'s gap is 2 to 4 eV too narrow. Quantum ESPRESSO gives the bands and U. TRIQS gives the orbitals and lattice sums, and w2dynamics the Monte Carlo, which TRIQS repeats. Our own scripts run the loop, fit the self-energy, and derive gaps, masses and γ."}, "notes": ["Its times may leave out other runs that it had begun."], "structure": {"cell": {"a": 10.026, "b": 5.247, "c": 7.093}, "sites": [["Pb", "4c", 0.1743, 0.25, 0.1051], ["V", "4c", 0.0287, 0.25, 0.5684], ["O", "4c", 0.1404, 0.25, 0.7313], ["O", "8d", 0.0894, 0.0061, 0.3875], ["Cl", "4c", 0.3951, 0.25, 0.4461]], "relaxed_in": "r²SCAN+rVV10", "starting_structure": "a measured one from the Crystallography Open Database"}, "notes_on_the_results": {"notes": ["In PBEsol without spin, the d shell of V has under 0.25 states in the nearest 1.5 eV of the filled bands or of the empty ones. That is this method's cut-off, so it finds no open shell to correlate."]}, "run_times": {"this_calculation": ["Quantum ESPRESSO, PBEsol ground state with its orbital projections (24 atoms): 2.2 min on 16 vCPUs (AMD EPYC)."]}}